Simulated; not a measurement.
{"material": "Cu on AlAs(110)", "family": "semiconductors under one contact", "design": {"semiconductor": "AlAs", "face": "(110)", "contact": "Cu"}, "name": "Cu on AlAs(110)", "semiconductor": "AlAs", "semiconductor_face": "(110)", "contact": "Cu", "contact_structure": "fcc", "contact_space_group": "Fm-3m", "spin": "none, so any magnetic order is left out", "terminating_element": null, "segregated_element": null, "method": "Periodic cells of alternating semiconductor and contact, each with two interfaces and its own orientation of the contact, which takes the strain. The learned potential PET-MAD chose each cell's endings and arrangement. Our DFT code then relaxed all but the semiconductor's middle in r²SCAN (PAW, 480 eV). A barrier joins r²SCAN's Fermi level to the bulk's HSE06 band edges through the electrostatic potential in that middle, with spin–orbit coupling in the valence edge. It and the interface energy are means of the cell's two interfaces. The interface energy is against the bulk semiconductor and the strained contact, whose strain energy is the learned potential's, at the chemical potentials given, and against the pure element for any added atoms. A relaxation has settled once its forces are under 0.12 eV/Å and the next step promises under 0.03 eV, or once they are under 0.35 eV/Å and two steps have gained under 0.03 eV.", "check_against_measurements": {"summary": "The calculated electron barriers were compared with 84 published values, for cleanly laid metals and a few silicides on 16 semiconductors, and their difference between two semiconductors under one contact was 0.42 eV off (root mean square), or 0.38 eV without two partly finished cases. Diamond, SiC, GaN and ZnO were then set aside, as their barriers had been 0.6 to 1.2 eV off in separate checks of changing the contact, and on the other eleven it was 0.30 eV off, against 0.58 eV for predicting none, with barriers that were 0.16 eV too low on average, and nearly 0.4 eV on ZnS, ZnTe and CdTe. The difference between two contacts on one III–V crystal was worse than predicting none, and so was that between two nitrides or other such compounds on Si or Ge. On Ge, counting a later comparison, six of the seven contacts that were calculated under 0.35 eV measure 0.49 to 0.60. The ordered alloys, InAs, GaSb, AlSb, AlP, BP, BAs, BeTe, CdSe, the polar faces of CdS, compound contacts on any of these but Si and Ge, hole barriers, interface energies and the effect of changing the face are unchecked.", "properties": {"electron barrier": {"bar": "missed, with an error in a change of 0.42 eV, against a bar of 0.40 and 1.50 for predicting no change, once two partly finished cases are counted", "least_change_taken_as_resolved": "0.45 eV"}}, "failed": {"a barrier's change between two contacts on one III–V crystal": "an error in a change of 0.22 eV, against a bar of 0.40 and 0.17 for predicting no change", "a barrier's change between two nitrides or other such compounds on Si or Ge": "an error in a change of 0.36 eV, against a bar of 0.40 and 0.26 for predicting no change"}}, "notes": ["arsenic's chemical potential is against its layers as r²SCAN relaxed them, which lie much further apart than in grey arsenic", "every interface is clean and at 0 K; the search lets the outer 3 to 4 Å of each crystal mix, which for a reactive metal can take up most or all of the contact, as that may be only 11 Å thick", "the search is short and can miss the lowest arrangement, and the barriers have no image lowering or band bending", "VASP supplied the band edges' small steps from the k-mesh to the true extrema, and the spin–orbit shift", "the k-mesh is shifted to leave out the zone's centre, so states at a band's very edge aren't sampled; a negative barrier means that the Fermi level lies in the band, and its size is rough"], "electron_barrier_eV": 0.78, "hole_barrier_eV": 1.21, "hse06_band_gap_eV": 1.99, "interface_energy_J_per_m2": 1.19, "values_are": "means over the cells", "cells_without_a_result": 0, "barrier_standard_error_eV": 0.07, "barrier_standard_error_is": "from the 0.14 eV by which such a contact's cells usually scatter", "chemical_potentials_against_the_elements_eV": {"Al": -0.63, "As": -0.63, "Cu": 0.0}, "cells": [{"contact_face": "(111)", "contact_strains_percent": [4.2, -1.3], "area_angstrom2": 91.1, "formula": "Al52As52Cu112", "electron_barrier_eV": 0.84, "hole_barrier_eV": 1.15, "interface_energy_J_per_m2": 1.1, "k_mesh": [4, 2, 1], "largest_force_eV_per_angstrom": 0.025, "relaxation_settled": true, "thickest_mixed_layer_angstrom": 0.0, "contact_atoms": 112, "contact_atoms_over_3.6_angstrom_from_the_semiconductors": 80, "structure_from_the_learned_potential": {"lattice_angstrom": [[4.014, 5.676, 0.0], [-12.041, 5.676, 0.0], [-6.226, 2.537, 40.567]], "species": ["Cu", "Cu", "Cu", "Cu", "Cu", "Cu", "Cu", "Cu", "Cu", "Cu", "Cu", "Cu", "Cu", "Cu", "Cu", "Cu", "Cu", "Cu", "Cu", "Cu", "Cu", "Cu", "Cu", "Cu", "Cu", "Cu", "Cu", "Cu", "Cu", "Cu", "Cu", "Cu", "Al", "Al", "Al", "As", "Al", "As", "As", "As", "As", "As", "As", "As", "Al", "Al", "Al", "Al", "Al", "Al", "Al", "Al", "As", "As", "As", "As", "Al", "As", "Al", "As", "Al", "As", "Al", "As", "Al", "As", "Al", "As", "Al", "As", "Al", "As", "Al", "As", "Al", "As", "Al", "As", "Al", "As", "Al", "As", "Al", "As", "Al", "As", "Al", "As", "Al", "As", "Al", "As", "Al", "As", "Al", "As", "Al", "As", "Al", "As", "Al", "As", "Al", "As", "Al", "As", "Al", "As", "Al", "As", "Al", "As", "As", "As", "As", "As", "Al", "Al", "Al", "Al", "Al", "Al", "Al", "Al", "As", "As", "As", "As", "As", "As", "As", "Al", "Al", "As", "Al", "Al", "Cu", "Cu", "Cu", "Cu", "Cu", "Cu", "Cu", "Cu", "Cu", "Cu", "Cu", "Cu", "Cu", "Cu", "Cu", "Cu", "Cu", "Cu", "Cu", "Cu", "Cu", "Cu", "Cu", "Cu", "Cu", "Cu", "Cu", "Cu", "Cu", "Cu", "Cu", "Cu", "Cu", "Cu", "Cu", "Cu", "Cu", "Cu", "Cu", "Cu", "Cu", "Cu", "Cu", "Cu", "Cu", "Cu", "Cu", "Cu", "Cu", "Cu", "Cu", "Cu", "Cu", "Cu", "Cu", "Cu", "Cu", "Cu", "Cu", "Cu", "Cu", "Cu", "Cu", "Cu", "Cu", "Cu", "Cu", "Cu", "Cu", "Cu", "Cu", "Cu", "Cu", "Cu", "Cu", "Cu", "Cu", "Cu", "Cu", "Cu"], "cartesian_positions_angstrom": [[-8.056, 8.708, -16.253], [-6.376, 6.858, -16.27], [-3.836, 7.56, -16.243], [-1.328, 8.32, -16.215], [-7.09, 4.413, -16.249], [-5.56, 9.406, -16.242], [-2.803, 3.375, -16.18], [0.424, 6.573, -16.172], [1.459, 2.364, -16.175], [-8.85, 6.23, -16.222], [-0.3, 4.097, -16.147], [2.225, 4.867, -16.154], [-0.987, 1.607, -16.134], [-11.302, 5.523, -16.173], [-4.597, 5.122, -16.177], [-2.085, 5.831, -16.139], [-5.317, 7.835, -14.308], [-9.466, 9.059, -14.235], [-2.472, 1.853, -14.207], [-2.879, 8.587, -14.233], [-8.532, 4.833, -14.234], [-6.947, 9.74, -14.202], [-4.334, 3.555, -14.189], [0.734, 5.174, -14.126], [-7.723, 7.261, -14.157], [-10.234, 6.649, -14.114], [-1.764, 4.381, -14.086], [-1.089, 6.888, -14.08], [-6.061, 5.418, -14.123], [0.001, 2.615, -14.007], [3.344, 5.834, -13.998], [-3.572, 6.084, -14.021], [-6.074, 8.462, -12.098], [-10.204, 8.292, -12.065], [-1.761, 8.507, -12.08], [-8.186, 9.892, -12.089], [-2.004, 2.823, -12.034], [-7.943, 4.14, -12.057], [-3.872, 4.512, -12.027], [-0.012, 4.313, -12.007], [-10.047, 6.972, -10.044], [-6.056, 7.11, -10.05], [-2.012, 1.416, -10.036], [-1.932, 7.158, -10.033], [-7.996, 5.613, -10.064], [-8.078, 11.304, -10.053], [-3.982, 5.817, -9.982], [0.006, 5.687, -9.974], [-10.037, 8.467, -8.048], [-2.007, 2.846, -8.02], [-6.035, 8.52, -8.023], [-1.979, 8.55, -8.005], [-3.991, 4.296, -8.045], [-8.054, 9.911, -8.038], [-8.026, 4.243, -8.031], [0.015, 4.228, -8.019], [-8.028, 5.676, -6.021], [-6.021, 7.095, -6.021], [-4.014, 5.676, -6.021], [-2.007, 7.095, -6.021], [-12.041, 5.676, -6.021], [-10.034, 7.095, -6.021], [0.0, 5.676, -6.021], [-2.007, 1.419, -6.021], [-6.021, 8.514, -4.014], [-8.028, 4.257, -4.014], [-6.021, 2.838, -4.014], [-4.014, 4.257, -4.014], [-10.034, 8.514, -4.014], [-8.028, 9.934, -4.014], [-2.007, 2.838, -4.014], [0.0, 4.257, -4.014], [-8.028, 5.676, -2.007], [-6.021, 7.095, -2.007], [-4.014, 5.676, -2.007], [-2.007, 7.095, -2.007], [0.0, 0.0, -2.007], [-10.034, 7.095, -2.007], [0.0, 5.676, -2.007], [-2.007, 1.419, -2.007], [-6.021, 8.514, 0.0], [-8.028, 4.257, 0.0], [-6.021, 2.838, 0.0], [-4.014, 4.257, 0.0], [-10.034, 8.514, 0.0], [-8.028, 9.934, 0.0], [-2.007, 2.838, 0.0], [0.0, 4.257, 0.0], [-8.028, 5.676, 2.007], [-6.021, 7.095, 2.007], [-4.014, 5.676, 2.007], [-2.007, 7.095, 2.007], [-12.041, 5.676, 2.007], [-10.034, 7.095, 2.007], [0.0, 5.676, 2.007], [-2.007, 1.419, 2.007], [-6.021, 8.514, 4.014], [-8.028, 4.257, 4.014], [-6.021, 2.838, 4.014], [-4.014, 4.257, 4.014], [2.007, 2.838, 4.014], [-8.028, 9.934, 4.014], [-2.007, 2.838, 4.014], [0.0, 4.257, 4.014], [-8.028, 5.676, 6.021], [-6.021, 7.095, 6.021], [-4.014, 5.676, 6.021], [-2.007, 7.095, 6.021], [-12.041, 5.676, 6.021], [-10.034, 7.095, 6.021], [0.0, 5.676, 6.021], [-2.007, 1.419, 6.021], [0.01, 4.225, 8.019], [-8.033, 4.244, 8.032], [-3.996, 4.294, 8.041], [-8.06, 9.914, 8.039], [-1.986, 8.552, 8.0], [-6.043, 8.521, 8.022], [-2.012, 2.843, 8.023], [-10.04, 8.466, 8.051], [-3.997, 5.82, 9.97], [-0.002, 5.68, 9.976], [-8.084, 11.307, 10.056], [-8.008, 5.614, 10.066], [-1.94, 7.151, 10.018], [-6.069, 7.112, 10.048], [-2.022, 1.412, 10.038], [-10.055, 6.978, 10.053], [-3.882, 4.514, 12.01], [-0.03, 4.304, 12.012], [-7.956, 4.137, 12.061], [-1.767, 8.513, 12.047], [-2.023, 2.812, 12.039], [-8.191, 9.903, 12.098], [-10.2, 8.305, 12.076], [-6.093, 8.465, 12.096], [-3.571, 6.065, 13.998], [3.326, 5.796, 14.02], [-0.005, 2.583, 14.02], [-6.028, 5.414, 14.113], [-1.089, 6.849, 14.055], [-1.771, 4.36, 14.083], [-10.217, 6.633, 14.121], [-7.688, 7.255, 14.162], [0.739, 5.138, 14.131], [-4.328, 3.516, 14.159], [-6.94, 9.742, 14.22], [-2.862, 8.578, 14.202], [-8.513, 4.825, 14.246], [-2.473, 1.83, 14.21], [-9.456, 9.033, 14.262], [-5.282, 7.861, 14.295], [0.29, 1.138, 16.124], [-2.527, 7.1, 16.127], [-3.219, 4.623, 16.138], [-0.729, 5.371, 16.151], [1.047, 3.605, 16.175], [1.813, 6.038, 16.159], [-5.733, 3.945, 16.196], [-9.957, 5.087, 16.225], [-4.954, 6.398, 16.21], [-1.44, 2.903, 16.164], [-7.427, 5.763, 16.244], [-9.182, 7.528, 16.221], [-3.992, 2.13, 16.174], [-8.443, 10.037, 16.252], [-6.708, 8.265, 16.27], [-4.22, 8.956, 16.27], [-8.899, 6.072, 18.271], [-5.653, 9.273, 18.301], [-6.388, 6.779, 18.278], [1.354, 2.136, 18.211], [-7.407, 11.043, 18.254], [-8.164, 8.547, 18.284], [-1.165, 1.416, 18.188], [2.1, 4.612, 18.244], [-2.925, 3.179, 18.198], [0.336, 6.371, 18.201], [-0.413, 3.904, 18.212], [-4.66, 4.962, 18.238], [-1.432, 8.142, 18.206], [-2.181, 5.674, 18.197], [-7.151, 4.29, 18.282], [-3.913, 7.466, 18.255], [-10.376, 6.363, 20.294], [-7.118, 9.562, 20.311], [-7.86, 7.078, 20.323], [-0.12, 2.43, 20.242], [3.153, 5.635, 20.265], [-9.644, 8.827, 20.285], [-2.63, 1.714, 20.235], [0.631, 4.912, 20.255], [-4.375, 3.501, 20.257], [-1.123, 6.691, 20.253], [-1.882, 4.21, 20.242], [-6.099, 5.308, 20.317], [-2.853, 8.494, 20.298], [-3.615, 6.003, 20.284], [-8.608, 4.607, 20.321], [-5.351, 7.798, 20.33], [0.186, 0.974, 22.301], [-8.585, 9.837, 22.325], [-9.342, 7.375, 22.349], [-1.596, 2.733, 22.267], [1.688, 5.921, 22.289], [0.921, 3.436, 22.296], [-4.077, 2.041, 22.288], [-0.816, 5.225, 22.287], [-5.8, 3.839, 22.349], [-2.559, 7.04, 22.33], [-3.327, 4.538, 22.309], [-7.559, 5.609, 22.372], [-4.298, 8.829, 22.367], [-5.055, 6.342, 22.361], [-10.082, 4.897, 22.347], [-6.83, 8.09, 22.365]]}, "structure_relaxed_in_r2scan": {"lattice_angstrom": [[4.014, 5.676, 0.0], [-12.041, 5.676, 0.0], [-6.295, 2.522, 40.538]], "species": ["Cu", "Cu", "Cu", "Cu", "Cu", "Cu", "Cu", "Cu", "Cu", "Cu", "Cu", "Cu", "Cu", "Cu", "Cu", "Cu", "Cu", "Cu", "Cu", "Cu", "Cu", "Cu", "Cu", "Cu", "Cu", "Cu", "Cu", "Cu", "Cu", "Cu", "Cu", "Cu", "Al", "Al", "Al", "As", "Al", "As", "As", "As", "As", "As", "As", "As", "Al", "Al", "Al", "Al", "Al", "Al", "Al", "Al", "As", "As", "As", "As", "Al", "As", "Al", "As", "Al", "As", "Al", "As", "Al", "As", "Al", "As", "Al", "As", "Al", "As", "Al", "As", "Al", "As", "Al", "As", "Al", "As", "Al", "As", "Al", "As", "Al", "As", "Al", "As", "Al", "As", "Al", "As", "Al", "As", "Al", "As", "Al", "As", "Al", "As", "Al", "As", "Al", "As", "Al", "As", "Al", "As", "Al", "As", "Al", "As", "As", "As", "As", "As", "Al", "Al", "Al", "Al", "Al", "Al", "Al", "Al", "As", "As", "As", "As", "As", "As", "As", "Al", "Al", "As", "Al", "Al", "Cu", "Cu", "Cu", "Cu", "Cu", "Cu", "Cu", "Cu", "Cu", "Cu", "Cu", "Cu", "Cu", "Cu", "Cu", "Cu", "Cu", "Cu", "Cu", "Cu", "Cu", "Cu", "Cu", "Cu", "Cu", "Cu", "Cu", "Cu", "Cu", "Cu", "Cu", "Cu", "Cu", "Cu", "Cu", "Cu", "Cu", "Cu", "Cu", "Cu", "Cu", "Cu", "Cu", "Cu", "Cu", "Cu", "Cu", "Cu", "Cu", "Cu", "Cu", "Cu", "Cu", "Cu", "Cu", "Cu", "Cu", "Cu", "Cu", "Cu", "Cu", "Cu", "Cu", "Cu", "Cu", "Cu", "Cu", "Cu", "Cu", "Cu", "Cu", "Cu", "Cu", "Cu", "Cu", "Cu", "Cu", "Cu", "Cu", "Cu"], "cartesian_positions_angstrom": [[-8.043, 8.715, -16.238], [-6.362, 6.867, -16.255], [-3.838, 7.562, -16.241], [-1.318, 8.318, -16.214], [-7.073, 4.42, -16.23], [-5.542, 9.414, -16.229], [-2.783, 3.382, -16.178], [0.43, 6.578, -16.165], [1.471, 2.364, -16.174], [-8.825, 6.245, -16.215], [-0.279, 4.111, -16.123], [2.244, 4.874, -16.137], [-0.968, 1.622, -16.14], [-11.288, 5.527, -16.159], [-4.583, 5.123, -16.165], [-2.068, 5.833, -16.138], [-5.316, 7.837, -14.295], [-9.483, 9.05, -14.238], [-2.47, 1.841, -14.213], [-2.886, 8.575, -14.241], [-8.528, 4.847, -14.222], [-6.948, 9.746, -14.197], [-4.326, 3.548, -14.199], [0.729, 5.18, -14.108], [-7.723, 7.265, -14.137], [-10.23, 6.634, -14.104], [-1.762, 4.38, -14.092], [-1.104, 6.88, -14.07], [-6.057, 5.43, -14.129], [0.003, 2.601, -14.014], [3.34, 5.834, -13.988], [-3.571, 6.08, -14.026], [-6.098, 8.464, -12.098], [-10.2, 8.277, -12.072], [-1.771, 8.495, -12.091], [-8.202, 9.897, -12.089], [-2.0, 2.795, -12.052], [-7.962, 4.122, -12.048], [-3.881, 4.5, -12.042], [-0.017, 4.288, -12.008], [-10.046, 6.977, -10.022], [-6.063, 7.108, -10.043], [-2.016, 1.419, -10.021], [-1.941, 7.159, -10.02], [-8.001, 5.611, -10.074], [-8.077, 11.312, -10.057], [-3.989, 5.814, -9.999], [-0.002, 5.691, -9.988], [-10.04, 8.474, -8.051], [-2.011, 2.849, -8.026], [-6.038, 8.518, -8.031], [-1.981, 8.552, -8.012], [-3.994, 4.302, -8.046], [-8.053, 9.916, -8.034], [-8.029, 4.247, -8.028], [0.012, 4.236, -8.02], [-8.028, 5.676, -6.021], [-6.021, 7.095, -6.021], [-4.014, 5.676, -6.021], [-2.007, 7.095, -6.021], [-12.041, 5.676, -6.021], [-10.034, 7.095, -6.021], [0.0, 5.676, -6.021], [-2.007, 1.419, -6.021], [-6.021, 8.514, -4.014], [-8.028, 4.257, -4.014], [-6.021, 2.838, -4.014], [-4.014, 4.257, -4.014], [-10.034, 8.514, -4.014], [-8.028, 9.934, -4.014], [-2.007, 2.838, -4.014], [0.0, 4.257, -4.014], [-8.028, 5.676, -2.007], [-6.021, 7.095, -2.007], [-4.014, 5.676, -2.007], [-2.007, 7.095, -2.007], [0.0, 0.0, -2.007], [-10.034, 7.095, -2.007], [0.0, 5.676, -2.007], [-2.007, 1.419, -2.007], [-6.021, 8.514, 0.0], [-8.028, 4.257, 0.0], [-6.021, 2.838, 0.0], [-4.014, 4.257, 0.0], [-10.034, 8.514, 0.0], [-8.028, 9.934, 0.0], [-2.007, 2.838, 0.0], [0.0, 4.257, 0.0], [-8.028, 5.676, 2.007], [-6.021, 7.095, 2.007], [-4.014, 5.676, 2.007], [-2.007, 7.095, 2.007], [-12.041, 5.676, 2.007], [-10.034, 7.095, 2.007], [0.0, 5.676, 2.007], [-2.007, 1.419, 2.007], [-6.021, 8.514, 4.014], [-8.028, 4.257, 4.014], [-6.021, 2.838, 4.014], [-4.014, 4.257, 4.014], [2.007, 2.838, 4.014], [-8.028, 9.934, 4.014], [-2.007, 2.838, 4.014], [0.0, 4.257, 4.014], [-8.028, 5.676, 6.021], [-6.021, 7.095, 6.021], [-4.014, 5.676, 6.021], [-2.007, 7.095, 6.021], [-12.041, 5.676, 6.021], [-10.034, 7.095, 6.021], [0.0, 5.676, 6.021], [-2.007, 1.419, 6.021], [0.014, 4.232, 8.02], [-8.03, 4.247, 8.031], [-3.992, 4.298, 8.04], [-8.053, 9.919, 8.037], [-1.982, 8.554, 8.007], [-6.04, 8.519, 8.031], [-2.008, 2.846, 8.028], [-10.036, 8.471, 8.055], [-3.99, 5.816, 9.985], [0.006, 5.685, 9.988], [-8.07, 11.311, 10.066], [-7.999, 5.609, 10.08], [-1.936, 7.151, 10.006], [-6.064, 7.109, 10.041], [-2.01, 1.417, 10.025], [-10.041, 6.982, 10.036], [-3.872, 4.507, 12.024], [-0.01, 4.292, 12.017], [-7.955, 4.111, 12.056], [-1.751, 8.49, 12.065], [-2.001, 2.799, 12.052], [-8.181, 9.904, 12.108], [-10.182, 8.286, 12.091], [-6.097, 8.449, 12.108], [-3.555, 6.075, 14.01], [3.346, 5.806, 14.019], [0.002, 2.58, 14.021], [-6.004, 5.431, 14.112], [-1.086, 6.857, 14.063], [-1.756, 4.367, 14.096], [-10.198, 6.638, 14.123], [-7.669, 7.269, 14.156], [0.746, 5.157, 14.123], [-4.312, 3.533, 14.17], [-6.913, 9.757, 14.227], [-2.847, 8.584, 14.21], [-8.483, 4.854, 14.232], [-2.46, 1.838, 14.216], [-9.452, 9.04, 14.268], [-5.263, 7.865, 14.297], [0.301, 1.146, 16.138], [-2.523, 7.104, 16.141], [-3.214, 4.627, 16.132], [-0.732, 5.371, 16.147], [1.042, 3.609, 16.171], [1.816, 6.041, 16.157], [-5.725, 3.959, 16.202], [-9.943, 5.095, 16.224], [-4.947, 6.411, 16.22], [-1.437, 2.906, 16.168], [-7.418, 5.775, 16.237], [-9.166, 7.536, 16.22], [-3.986, 2.134, 16.178], [-8.435, 10.043, 16.228], [-6.704, 8.272, 16.274], [-4.211, 8.964, 16.256], [-8.904, 6.07, 18.263], [-5.65, 9.269, 18.287], [-6.394, 6.781, 18.278], [1.359, 2.139, 18.213], [-7.414, 11.043, 18.245], [-8.172, 8.555, 18.283], [-1.18, 1.413, 18.184], [2.094, 4.61, 18.228], [-2.926, 3.178, 18.196], [0.327, 6.362, 18.19], [-0.421, 3.898, 18.213], [-4.656, 4.967, 18.236], [-1.438, 8.146, 18.207], [-2.188, 5.678, 18.198], [-7.159, 4.293, 18.273], [-3.923, 7.471, 18.253], [-10.391, 6.36, 20.282], [-7.124, 9.566, 20.303], [-7.872, 7.082, 20.31], [-0.14, 2.418, 20.228], [3.132, 5.628, 20.252], [-9.66, 8.829, 20.277], [-2.651, 1.706, 20.228], [0.617, 4.907, 20.246], [-4.391, 3.499, 20.244], [-1.133, 6.691, 20.253], [-1.9, 4.211, 20.236], [-6.116, 5.3, 20.302], [-2.871, 8.492, 20.292], [-3.626, 6.007, 20.278], [-8.625, 4.606, 20.31], [-5.361, 7.797, 20.328], [0.158, 0.962, 22.286], [-8.621, 9.829, 22.31], [-9.374, 7.374, 22.327], [-1.625, 2.727, 22.252], [1.657, 5.92, 22.283], [0.882, 3.424, 22.275], [-4.104, 2.041, 22.28], [-0.844, 5.22, 22.28], [-5.824, 3.826, 22.33], [-2.591, 7.037, 22.316], [-3.359, 4.536, 22.291], [-7.581, 5.613, 22.354], [-4.333, 8.829, 22.362], [-5.086, 6.337, 22.348], [-10.105, 4.896, 22.336], [-6.858, 8.089, 22.346]]}}, {"contact_face": "(100)", "contact_strains_percent": [6.5, 0.4], "area_angstrom2": 68.4, "formula": "Al37As39Cu77", "electron_barrier_eV": 0.77, "hole_barrier_eV": 1.22, "interface_energy_J_per_m2": 1.28, "k_mesh": [6, 2, 1], "largest_force_eV_per_angstrom": 0.029, "relaxation_settled": true, "thickest_mixed_layer_angstrom": 0.1, "contact_atoms": 77, "contact_atoms_over_3.6_angstrom_from_the_semiconductors": 45, "structure_from_the_learned_potential": {"lattice_angstrom": [[0.0, 5.676, 0.0], [-12.041, 0.0, 0.0], [0.11, 2.595, 38.333]], "species": ["Cu", "Cu", "Cu", "Cu", "Cu", "Cu", "Cu", "Cu", "Cu", "Cu", "Cu", "Cu", "Cu", "Cu", "Cu", "Cu", "Cu", "Cu", "Cu", "Cu", "Cu", "Al", "Al", "As", "As", "As", "Al", "As", "As", "As", "Al", "Al", "Al", "Al", "Al", "Al", "As", "As", "As", "Al", "As", "Al", "As", "Al", "As", "Al", "As", "Al", "As", "Al", "As", "Al", "As", "Al", "As", "Al", "As", "Al", "As", "Al", "As", "Al", "As", "Al", "As", "Al", "As", "Al", "As", "Al", "As", "Al", "As", "Al", "As", "Al", "As", "Al", "As", "Al", "As", "As", "As", "As", "Al", "Al", "Al", "Al", "Al", "As", "Al", "As", "As", "As", "As", "Al", "Cu", "Cu", "As", "Cu", "Cu", "Cu", "Cu", "Cu", "Cu", "Cu", "Cu", "Cu", "Cu", "Cu", "Cu", "Cu", "Cu", "Cu", "Cu", "Cu", "Cu", "Cu", "Cu", "Cu", "Cu", "Cu", "Cu", "Cu", "Cu", "Cu", "Cu", "Cu", "Cu", "Cu", "Cu", "Cu", "Cu", "Cu", "Cu", "Cu", "Cu", "Cu", "Cu", "Cu", "Cu", "Cu", "Cu", "Cu", "Cu", "Cu", "Cu", "Cu", "Cu", "Cu", "Cu", "Cu", "Cu"], "cartesian_positions_angstrom": [[-3.712, 2.91, -15.825], [-2.517, 0.596, -15.861], [-12.142, 1.751, -15.854], [-4.932, 5.269, -15.822], [-1.307, 4.045, -15.829], [-9.722, 2.972, -15.827], [-10.925, 5.208, -15.825], [-8.507, 0.715, -15.788], [-7.286, 4.128, -15.757], [-6.149, 1.831, -15.659], [-1.914, 2.22, -14.215], [-5.401, 3.65, -14.094], [-3.047, 4.626, -14.146], [-11.56, 3.428, -14.151], [-9.18, 4.704, -14.115], [-10.328, 1.28, -14.142], [-4.36, 1.235, -14.012], [-8.038, 2.396, -13.982], [-0.608, 5.749, -14.023], [-6.806, 5.871, -13.884], [-2.491, 0.571, -12.403], [-10.002, 2.883, -12.222], [-6.14, 2.279, -12.25], [-7.829, 4.282, -12.145], [-4.108, 4.22, -11.996], [-0.047, 4.424, -12.006], [-2.012, 2.962, -11.918], [-9.978, 1.48, -10.138], [-2.002, 1.379, -9.99], [-6.043, 1.386, -9.992], [-4.059, 5.67, -10.006], [-11.966, 5.748, -9.978], [-8.031, 5.634, -10.048], [-10.018, 2.814, -8.044], [-2.006, 2.867, -7.998], [-6.038, 2.851, -8.012], [-12.013, 4.25, -8.037], [-4.021, 4.243, -8.023], [-8.043, 4.254, -8.033], [0.0, 0.0, -6.021], [-2.007, 1.419, -6.021], [-8.028, 0.0, -6.021], [-10.034, 1.419, -6.021], [-4.014, 0.0, -6.021], [-6.021, 1.419, -6.021], [-10.034, 2.838, -4.014], [0.0, 4.257, -4.014], [-6.021, 2.838, -4.014], [-8.028, 4.257, -4.014], [-2.007, 2.838, -4.014], [-4.014, 4.257, -4.014], [-8.028, 0.0, -2.007], [-10.034, 1.419, -2.007], [-4.014, 0.0, -2.007], [-6.021, 1.419, -2.007], [0.0, 0.0, -2.007], [-2.007, 1.419, -2.007], [-6.021, 2.838, 0.0], [-8.028, 4.257, 0.0], [-2.007, 2.838, 0.0], [-4.014, 4.257, 0.0], [-10.034, 2.838, 0.0], [-12.041, 4.257, 0.0], [-4.014, 0.0, 2.007], [-6.021, 1.419, 2.007], [0.0, 0.0, 2.007], [-2.007, 1.419, 2.007], [-8.028, 0.0, 2.007], [-10.034, 1.419, 2.007], [-2.007, 2.838, 4.014], [-4.014, 4.257, 4.014], [-10.034, 2.838, 4.014], [0.0, 4.257, 4.014], [-6.021, 2.838, 4.014], [-8.028, 4.257, 4.014], [0.0, 0.0, 6.021], [-2.007, 1.419, 6.021], [-8.028, 0.0, 6.021], [-10.034, 1.419, 6.021], [-4.014, 0.0, 6.021], [-6.021, 1.419, 6.021], [-12.029, 4.244, 8.013], [-4.024, 4.231, 8.032], [-8.034, 4.252, 8.043], [-1.982, 2.892, 7.958], [-10.017, 2.814, 8.041], [-6.06, 2.828, 8.048], [-4.022, 5.826, 9.878], [-0.022, 5.701, 9.96], [-2.022, 1.574, 10.003], [-8.041, 5.545, 10.118], [-10.063, 1.362, 10.046], [-6.042, 1.462, 10.108], [-8.246, 3.661, 12.026], [-12.016, 4.363, 12.124], [-2.354, 3.074, 12.144], [-10.727, 2.238, 12.18], [-9.61, 5.694, 12.196], [-3.73, 5.249, 12.251], [-4.912, 2.11, 12.223], [-1.095, 0.933, 12.233], [-7.241, 1.118, 12.27], [-6.011, 4.434, 12.357], [-3.008, 1.47, 13.899], [-1.773, 4.92, 13.948], [-10.159, 3.904, 13.944], [-11.399, 0.448, 13.945], [-0.578, 2.669, 13.94], [-7.831, 5.062, 14.007], [-4.218, 3.678, 14.007], [-9.023, 1.632, 14.015], [-6.648, 2.72, 14.054], [-5.43, 0.462, 14.051], [-2.38, 3.215, 15.681], [-1.19, 0.977, 15.674], [-12.018, 4.397, 15.702], [-4.794, 2.109, 15.737], [-3.584, 5.486, 15.717], [-8.434, 3.317, 15.748], [-7.224, 1.015, 15.734], [-6.012, 4.409, 15.738], [-10.826, 2.156, 15.672], [-9.637, 5.57, 15.723], [-2.989, 1.536, 17.405], [-1.783, 4.944, 17.396], [-0.586, 2.681, 17.404], [-5.401, 0.425, 17.418], [-4.195, 3.808, 17.418], [-9.025, 1.588, 17.426], [-7.818, 4.999, 17.43], [-6.612, 2.709, 17.425], [-11.43, 0.439, 17.406], [-10.234, 3.845, 17.425], [-3.607, 5.518, 19.102], [-2.401, 3.242, 19.104], [-1.198, 0.971, 19.107], [-6.008, 4.413, 19.117], [-4.815, 2.117, 19.124], [-9.61, 5.556, 19.128], [-8.403, 3.291, 19.125], [-7.2, 1.018, 19.13], [-12.03, 4.393, 19.111], [-10.818, 2.128, 19.122], [-4.218, 3.838, 20.81], [-3.025, 1.527, 20.796], [-1.806, 4.94, 20.802], [-6.605, 2.74, 20.842], [-5.42, 0.415, 20.855], [-10.203, 3.838, 20.802], [-8.983, 1.592, 20.834], [-7.79, 5.002, 20.849], [-0.589, 2.667, 20.792], [-11.428, 0.413, 20.813]]}, "structure_relaxed_in_r2scan": {"lattice_angstrom": [[0.0, 5.676, 0.0], [-12.041, 0.0, 0.0], [0.113, 2.587, 38.36]], "species": ["Cu", "Cu", "Cu", "Cu", "Cu", "Cu", "Cu", "Cu", "Cu", "Cu", "Cu", "Cu", "Cu", "Cu", "Cu", "Cu", "Cu", "Cu", "Cu", "Cu", "Cu", "Al", "Al", "As", "As", "As", "Al", "As", "As", "As", "Al", "Al", "Al", "Al", "Al", "Al", "As", "As", "As", "Al", "As", "Al", "As", "Al", "As", "Al", "As", "Al", "As", "Al", "As", "Al", "As", "Al", "As", "Al", "As", "Al", "As", "Al", "As", "Al", "As", "Al", "As", "Al", "As", "Al", "As", "Al", "As", "Al", "As", "Al", "As", "Al", "As", "Al", "As", "Al", "As", "As", "As", "As", "Al", "Al", "Al", "Al", "Al", "As", "Al", "As", "As", "As", "As", "Al", "Cu", "Cu", "As", "Cu", "Cu", "Cu", "Cu", "Cu", "Cu", "Cu", "Cu", "Cu", "Cu", "Cu", "Cu", "Cu", "Cu", "Cu", "Cu", "Cu", "Cu", "Cu", "Cu", "Cu", "Cu", "Cu", "Cu", "Cu", "Cu", "Cu", "Cu", "Cu", "Cu", "Cu", "Cu", "Cu", "Cu", "Cu", "Cu", "Cu", "Cu", "Cu", "Cu", "Cu", "Cu", "Cu", "Cu", "Cu", "Cu", "Cu", "Cu", "Cu", "Cu", "Cu", "Cu", "Cu", "Cu"], "cartesian_positions_angstrom": [[-3.731, 2.926, -15.837], [-2.532, 0.596, -15.853], [-12.154, 1.748, -15.851], [-4.938, 5.265, -15.825], [-1.306, 4.056, -15.828], [-9.718, 2.985, -15.811], [-10.932, 5.212, -15.816], [-8.515, 0.71, -15.785], [-7.295, 4.142, -15.752], [-6.167, 1.836, -15.668], [-1.937, 2.232, -14.226], [-5.423, 3.653, -14.101], [-3.056, 4.617, -14.143], [-11.585, 3.407, -14.152], [-9.179, 4.723, -14.092], [-10.318, 1.281, -14.139], [-4.384, 1.245, -14.02], [-8.036, 2.404, -13.984], [-0.606, 5.777, -14.006], [-6.815, 5.879, -13.877], [-2.559, 0.602, -12.436], [-9.975, 2.878, -12.228], [-6.114, 2.28, -12.24], [-7.806, 4.285, -12.135], [-4.094, 4.196, -11.984], [-0.017, 4.404, -12.001], [-1.988, 2.953, -11.928], [-9.973, 1.486, -10.13], [-1.996, 1.362, -9.993], [-6.042, 1.384, -9.976], [-4.057, 5.655, -10.012], [-11.955, 5.736, -9.984], [-8.03, 5.635, -10.053], [-10.016, 2.819, -8.051], [-2.008, 2.857, -8.018], [-6.034, 2.853, -8.019], [-12.017, 4.249, -8.028], [-4.017, 4.245, -8.012], [-8.04, 4.258, -8.023], [0.0, 0.0, -6.021], [-2.007, 1.419, -6.021], [-8.028, 0.0, -6.021], [-10.034, 1.419, -6.021], [-4.014, 0.0, -6.021], [-6.021, 1.419, -6.021], [-10.034, 2.838, -4.014], [0.0, 4.257, -4.014], [-6.021, 2.838, -4.014], [-8.028, 4.257, -4.014], [-2.007, 2.838, -4.014], [-4.014, 4.257, -4.014], [-8.028, 0.0, -2.007], [-10.034, 1.419, -2.007], [-4.014, 0.0, -2.007], [-6.021, 1.419, -2.007], [0.0, 0.0, -2.007], [-2.007, 1.419, -2.007], [-6.021, 2.838, 0.0], [-8.028, 4.257, 0.0], [-2.007, 2.838, 0.0], [-4.014, 4.257, 0.0], [-10.034, 2.838, 0.0], [-12.041, 4.257, 0.0], [-4.014, 0.0, 2.007], [-6.021, 1.419, 2.007], [0.0, 0.0, 2.007], [-2.007, 1.419, 2.007], [-8.028, 0.0, 2.007], [-10.034, 1.419, 2.007], [-2.007, 2.838, 4.014], [-4.014, 4.257, 4.014], [-10.034, 2.838, 4.014], [0.0, 4.257, 4.014], [-6.021, 2.838, 4.014], [-8.028, 4.257, 4.014], [0.0, 0.0, 6.021], [-2.007, 1.419, 6.021], [-8.028, 0.0, 6.021], [-10.034, 1.419, 6.021], [-4.014, 0.0, 6.021], [-6.021, 1.419, 6.021], [-12.023, 4.25, 8.0], [-4.026, 4.236, 8.022], [-8.034, 4.258, 8.031], [-1.979, 2.901, 7.961], [-10.015, 2.816, 8.057], [-6.061, 2.826, 8.062], [-4.013, 5.819, 9.888], [-0.037, 5.692, 9.969], [-2.022, 1.583, 9.998], [-8.03, 5.538, 10.124], [-10.065, 1.349, 10.04], [-6.032, 1.461, 10.113], [-8.239, 3.693, 11.989], [-12.012, 4.36, 12.113], [-2.389, 3.067, 12.134], [-10.703, 2.242, 12.176], [-9.597, 5.695, 12.206], [-3.712, 5.236, 12.252], [-4.91, 2.123, 12.236], [-1.116, 0.931, 12.255], [-7.224, 1.071, 12.287], [-6.005, 4.418, 12.35], [-3.011, 1.481, 13.901], [-1.781, 4.925, 13.955], [-10.159, 3.888, 13.934], [-11.399, 0.449, 13.933], [-0.575, 2.68, 13.929], [-7.826, 5.052, 14.014], [-4.226, 3.696, 14.023], [-9.021, 1.62, 14.005], [-6.652, 2.698, 14.05], [-5.428, 0.455, 14.04], [-2.374, 3.224, 15.676], [-1.192, 0.979, 15.659], [-12.016, 4.398, 15.687], [-4.79, 2.101, 15.73], [-3.584, 5.485, 15.711], [-8.438, 3.313, 15.739], [-7.231, 1.012, 15.732], [-6.009, 4.399, 15.737], [-10.823, 2.156, 15.658], [-9.646, 5.557, 15.713], [-2.99, 1.541, 17.399], [-1.779, 4.944, 17.38], [-0.586, 2.673, 17.399], [-5.402, 0.422, 17.412], [-4.203, 3.804, 17.417], [-9.028, 1.58, 17.416], [-7.817, 4.991, 17.431], [-6.616, 2.708, 17.424], [-11.426, 0.444, 17.4], [-10.238, 3.846, 17.416], [-3.608, 5.512, 19.107], [-2.397, 3.251, 19.11], [-1.205, 0.964, 19.111], [-6.008, 4.415, 19.134], [-4.817, 2.112, 19.135], [-9.614, 5.549, 19.137], [-8.408, 3.285, 19.135], [-7.209, 1.014, 19.135], [-12.034, 4.394, 19.112], [-10.813, 2.135, 19.123], [-4.221, 3.833, 20.838], [-3.019, 1.531, 20.808], [-1.804, 4.94, 20.825], [-6.613, 2.74, 20.857], [-5.43, 0.417, 20.868], [-10.209, 3.84, 20.824], [-8.996, 1.581, 20.857], [-7.8, 4.996, 20.879], [-0.586, 2.661, 20.808], [-11.427, 0.414, 20.833]]}}, {"contact_face": "(111)", "contact_strains_percent": [5.8, 3.7], "area_angstrom2": 91.1, "formula": "Al52As52Cu107", "electron_barrier_eV": 0.67, "hole_barrier_eV": 1.32, "interface_energy_J_per_m2": 1.08, "k_mesh": [4, 2, 1], "largest_force_eV_per_angstrom": 0.033, "relaxation_settled": true, "thickest_mixed_layer_angstrom": 0.0, "contact_atoms": 107, "contact_atoms_over_3.6_angstrom_from_the_semiconductors": 75, "structure_from_the_learned_potential": {"lattice_angstrom": [[4.014, 5.676, 0.0], [-12.041, 5.676, 0.0], [3.255, 2.135, 40.279]], "species": ["Cu", "Cu", "Cu", "Cu", "Cu", "Cu", "Cu", "Cu", "Cu", "Cu", "Cu", "Cu", "Cu", "Cu", "Cu", "Cu", "Cu", "Cu", "Cu", "Cu", "Cu", "Cu", "Cu", "Cu", "Cu", "Cu", "Cu", "Cu", "Cu", "Cu", "Cu", "Al", "Al", "Al", "Al", "As", "As", "As", "As", "As", "As", "As", "As", "Al", "Al", "Al", "Al", "Al", "Al", "Al", "Al", "As", "As", "As", "As", "Al", "As", "Al", "As", "Al", "As", "Al", "As", "Al", "As", "Al", "As", "Al", "As", "Al", "As", "Al", "As", "Al", "As", "Al", "As", "Al", "As", "Al", "As", "Al", "As", "Al", "As", "Al", "As", "Al", "As", "Al", "As", "Al", "As", "Al", "As", "Al", "As", "Al", "As", "Al", "As", "Al", "As", "Al", "As", "Al", "As", "Al", "As", "Al", "As", "As", "As", "As", "As", "Al", "Al", "Al", "Al", "Al", "Al", "Al", "Al", "As", "As", "As", "As", "As", "As", "As", "As", "Al", "Al", "Al", "Al", "Cu", "Cu", "Cu", "Cu", "Cu", "Cu", "Cu", "Cu", "Cu", "Cu", "Cu", "Cu", "Cu", "Cu", "Cu", "Cu", "Cu", "Cu", "Cu", "Cu", "Cu", "Cu", "Cu", "Cu", "Cu", "Cu", "Cu", "Cu", "Cu", "Cu", "Cu", "Cu", "Cu", "Cu", "Cu", "Cu", "Cu", "Cu", "Cu", "Cu", "Cu", "Cu", "Cu", "Cu", "Cu", "Cu", "Cu", "Cu", "Cu", "Cu", "Cu", "Cu", "Cu", "Cu", "Cu", "Cu", "Cu", "Cu", "Cu", "Cu", "Cu", "Cu", "Cu", "Cu", "Cu", "Cu", "Cu", "Cu", "Cu", "Cu", "Cu", "Cu", "Cu", "Cu", "Cu", "Cu"], "cartesian_positions_angstrom": [[-8.188, 9.436, -16.214], [-0.728, 3.384, -16.199], [-0.409, 0.749, -16.196], [-10.343, 7.944, -16.179], [-7.915, 6.785, -16.15], [-5.774, 8.338, -16.135], [-0.961, 6.001, -16.136], [1.456, 4.935, -16.163], [-5.287, 3.024, -16.122], [-2.928, 1.849, -16.135], [-3.431, 7.125, -16.109], [-5.527, 5.632, -16.118], [-7.68, 4.142, -16.12], [-10.07, 5.312, -16.115], [-3.11, 4.507, -16.095], [-1.373, 1.952, -14.252], [0.83, 3.47, -14.245], [-1.868, 7.229, -14.204], [3.041, 5.007, -14.239], [-8.821, 8.025, -14.194], [-6.692, 9.571, -14.178], [-6.369, 6.964, -14.16], [-1.574, 4.615, -14.13], [-6.185, 4.302, -14.105], [-8.533, 5.482, -14.114], [-3.759, 3.008, -14.1], [-4.231, 8.349, -14.069], [-10.959, 6.622, -14.078], [-4.012, 5.771, -14.048], [0.57, 6.097, -13.996], [2.864, 6.319, -12.235], [-10.173, 8.345, -12.131], [-5.898, 8.386, -12.123], [-1.987, 8.435, -12.096], [-2.052, 2.963, -12.1], [-0.009, 4.441, -12.105], [-7.979, 4.325, -12.076], [-4.093, 4.394, -12.051], [-8.071, 9.791, -12.046], [-10.064, 7.052, -10.049], [-2.017, 7.106, -10.039], [-6.029, 7.097, -10.044], [-2.003, 1.458, -10.042], [-8.03, 5.68, -10.033], [-0.0, 5.732, -10.023], [-8.02, 11.306, -10.002], [-4.02, 5.705, -9.991], [-10.044, 8.486, -8.035], [-6.018, 8.515, -8.022], [-2.01, 8.52, -8.017], [-1.974, 2.873, -7.996], [0.027, 4.272, -8.05], [-8.028, 4.258, -8.036], [-4.007, 4.246, -8.03], [-8.046, 9.9, -8.017], [-8.028, 5.676, -6.021], [-6.021, 7.095, -6.021], [-4.014, 5.676, -6.021], [-2.007, 7.095, -6.021], [-12.041, 5.676, -6.021], [-10.034, 7.095, -6.021], [0.0, 5.676, -6.021], [-2.007, 1.419, -6.021], [-6.021, 8.514, -4.014], [-8.028, 4.257, -4.014], [-6.021, 2.838, -4.014], [-4.014, 4.257, -4.014], [-10.034, 8.514, -4.014], [-8.028, 9.934, -4.014], [-2.007, 2.838, -4.014], [0.0, 4.257, -4.014], [-8.028, 5.676, -2.007], [-6.021, 7.095, -2.007], [-4.014, 5.676, -2.007], [-2.007, 7.095, -2.007], [0.0, 0.0, -2.007], [-10.034, 7.095, -2.007], [0.0, 5.676, -2.007], [-2.007, 1.419, -2.007], [-6.021, 8.514, 0.0], [-8.028, 4.257, 0.0], [-6.021, 2.838, 0.0], [-4.014, 4.257, 0.0], [-10.034, 8.514, 0.0], [-8.028, 9.934, 0.0], [-2.007, 2.838, 0.0], [0.0, 4.257, 0.0], [-8.028, 5.676, 2.007], [-6.021, 7.095, 2.007], [-4.014, 5.676, 2.007], [-2.007, 7.095, 2.007], [-12.041, 5.676, 2.007], [-10.034, 7.095, 2.007], [0.0, 5.676, 2.007], [-2.007, 1.419, 2.007], [-6.021, 8.514, 4.014], [-8.028, 4.257, 4.014], [-6.021, 2.838, 4.014], [-4.014, 4.257, 4.014], [2.007, 2.838, 4.014], [-8.028, 9.934, 4.014], [-2.007, 2.838, 4.014], [0.0, 4.257, 4.014], [-8.028, 5.676, 6.021], [-6.021, 7.095, 6.021], [-4.014, 5.676, 6.021], [-2.007, 7.095, 6.021], [-12.041, 5.676, 6.021], [-10.034, 7.095, 6.021], [0.0, 5.676, 6.021], [-2.007, 1.419, 6.021], [-4.039, 4.224, 8.018], [-8.025, 9.919, 8.03], [-0.007, 4.256, 8.036], [-8.009, 4.272, 8.049], [-5.993, 8.543, 8.001], [-10.043, 8.519, 8.018], [-2.012, 2.839, 8.019], [-2.026, 8.488, 8.031], [-4.017, 5.628, 10.004], [-8.041, 11.375, 9.99], [-8.039, 5.726, 10.025], [-0.014, 5.679, 10.031], [-6.029, 7.13, 10.054], [-2.025, 1.414, 10.037], [-10.054, 7.103, 10.039], [-2.049, 7.05, 10.043], [-4.081, 4.104, 12.049], [-8.136, 10.064, 12.05], [0.024, 4.319, 12.072], [-8.065, 4.438, 12.106], [-6.091, 8.635, 12.107], [-10.045, 8.425, 12.099], [-2.181, 8.346, 12.12], [-1.908, 2.706, 12.113], [-5.128, 6.337, 12.246], [-7.498, 6.064, 13.994], [-8.05, 11.444, 14.046], [-2.99, 6.573, 14.071], [-0.249, 2.667, 14.064], [-7.81, 8.673, 14.099], [-0.547, 5.461, 14.109], [-5.633, 10.29, 14.13], [1.835, 4.304, 14.105], [1.623, 6.958, 14.152], [-0.845, 7.993, 14.187], [-2.716, 3.874, 14.181], [-5.067, 4.961, 14.225], [-9.93, 7.227, 14.205], [-3.245, 9.084, 14.246], [-5.45, 7.607, 14.262], [-8.677, 10.022, 16.098], [-1.441, 6.572, 16.125], [-0.844, 1.315, 16.096], [-8.345, 7.318, 16.106], [-1.16, 3.967, 16.116], [0.98, 5.51, 16.125], [-10.554, 5.83, 16.131], [-8.149, 4.711, 16.157], [1.243, 2.864, 16.12], [-6.288, 8.908, 16.153], [-6.018, 6.155, 16.169], [-3.557, 5.109, 16.179], [-3.32, 2.453, 16.167], [-5.727, 3.57, 16.2], [-3.872, 7.705, 16.201], [-9.252, 8.603, 18.1], [2.515, 5.606, 18.109], [-6.855, 7.462, 18.138], [-7.152, 10.134, 18.142], [0.647, 1.444, 18.12], [-4.476, 6.309, 18.174], [-4.743, 8.979, 18.155], [-9.011, 5.972, 18.131], [-2.039, 5.183, 18.155], [-2.311, 7.802, 18.16], [-6.624, 4.793, 18.179], [0.365, 4.085, 18.124], [0.09, 6.712, 18.144], [-4.196, 3.677, 18.172], [-1.764, 2.543, 18.123], [-7.734, 8.719, 20.117], [-8.006, 11.391, 20.114], [-5.339, 7.571, 20.152], [-5.598, 10.237, 20.128], [-9.878, 7.226, 20.126], [-2.932, 6.406, 20.164], [-3.198, 9.053, 20.143], [-7.476, 6.063, 20.137], [-0.52, 5.3, 20.141], [-0.79, 7.937, 20.161], [-5.082, 4.909, 20.168], [1.906, 4.188, 20.102], [1.621, 6.822, 20.137], [-2.664, 3.772, 20.144], [-0.247, 2.678, 20.124], [-6.207, 8.832, 22.131], [-10.49, 5.812, 22.102], [-3.801, 7.66, 22.148], [-8.063, 4.638, 22.121], [-8.33, 7.318, 22.109], [-1.389, 6.531, 22.155], [-5.696, 3.501, 22.157], [-5.946, 6.18, 22.147], [0.996, 5.404, 22.128], [-3.277, 2.37, 22.161], [-3.553, 5.002, 22.167], [-8.608, 9.972, 22.096], [-0.847, 1.265, 22.114], [-1.16, 3.898, 22.141], [1.277, 2.803, 22.119]]}, "structure_relaxed_in_r2scan": {"lattice_angstrom": [[4.014, 5.676, 0.0], [-12.041, 5.676, 0.0], [3.24, 2.139, 40.253]], "species": ["Cu", "Cu", "Cu", "Cu", "Cu", "Cu", "Cu", "Cu", "Cu", "Cu", "Cu", "Cu", "Cu", "Cu", "Cu", "Cu", "Cu", "Cu", "Cu", "Cu", "Cu", "Cu", "Cu", "Cu", "Cu", "Cu", "Cu", "Cu", "Cu", "Cu", "Cu", "Al", "Al", "Al", "Al", "As", "As", "As", "As", "As", "As", "As", "As", "Al", "Al", "Al", "Al", "Al", "Al", "Al", "Al", "As", "As", "As", "As", "Al", "As", "Al", "As", "Al", "As", "Al", "As", "Al", "As", "Al", "As", "Al", "As", "Al", "As", "Al", "As", "Al", "As", "Al", "As", "Al", "As", "Al", "As", "Al", "As", "Al", "As", "Al", "As", "Al", "As", "Al", "As", "Al", "As", "Al", "As", "Al", "As", "Al", "As", "Al", "As", "Al", "As", "Al", "As", "Al", "As", "Al", "As", "Al", "As", "As", "As", "As", "As", "Al", "Al", "Al", "Al", "Al", "Al", "Al", "Al", "As", "As", "As", "As", "As", "As", "As", "As", "Al", "Al", "Al", "Al", "Cu", "Cu", "Cu", "Cu", "Cu", "Cu", "Cu", "Cu", "Cu", "Cu", "Cu", "Cu", "Cu", "Cu", "Cu", "Cu", "Cu", "Cu", "Cu", "Cu", "Cu", "Cu", "Cu", "Cu", "Cu", "Cu", "Cu", "Cu", "Cu", "Cu", "Cu", "Cu", "Cu", "Cu", "Cu", "Cu", "Cu", "Cu", "Cu", "Cu", "Cu", "Cu", "Cu", "Cu", "Cu", "Cu", "Cu", "Cu", "Cu", "Cu", "Cu", "Cu", "Cu", "Cu", "Cu", "Cu", "Cu", "Cu", "Cu", "Cu", "Cu", "Cu", "Cu", "Cu", "Cu", "Cu", "Cu", "Cu", "Cu", "Cu", "Cu", "Cu", "Cu", "Cu", "Cu", "Cu"], "cartesian_positions_angstrom": [[-8.182, 9.432, -16.185], [-0.733, 3.382, -16.184], [-0.394, 0.754, -16.181], [-10.332, 7.939, -16.166], [-7.904, 6.787, -16.141], [-5.766, 8.338, -16.123], [-0.944, 5.993, -16.118], [1.461, 4.928, -16.156], [-5.278, 3.015, -16.113], [-2.924, 1.841, -16.125], [-3.426, 7.122, -16.1], [-5.517, 5.627, -16.108], [-7.673, 4.142, -16.09], [-10.063, 5.313, -16.11], [-3.107, 4.506, -16.075], [-1.377, 1.955, -14.252], [0.83, 3.476, -14.252], [-1.863, 7.211, -14.197], [3.05, 5.018, -14.238], [-8.813, 8.024, -14.18], [-6.673, 9.59, -14.174], [-6.361, 6.964, -14.151], [-1.58, 4.621, -14.119], [-6.163, 4.322, -14.106], [-8.522, 5.498, -14.101], [-3.762, 3.012, -14.101], [-4.213, 8.346, -14.057], [-10.947, 6.628, -14.055], [-4.004, 5.785, -14.021], [0.58, 6.102, -13.978], [2.883, 6.325, -12.242], [-10.205, 8.313, -12.14], [-5.923, 8.371, -12.125], [-2.046, 8.412, -12.113], [-2.071, 2.952, -12.107], [-0.021, 4.422, -12.107], [-8.012, 4.318, -12.076], [-4.139, 4.365, -12.052], [-8.095, 9.76, -12.06], [-10.073, 7.048, -10.032], [-2.027, 7.1, -10.035], [-6.032, 7.095, -10.03], [-2.007, 1.45, -10.039], [-8.033, 5.682, -10.041], [-0.007, 5.727, -10.043], [-8.023, 11.283, -10.027], [-4.027, 5.693, -10.003], [-10.056, 8.489, -8.044], [-6.022, 8.517, -8.034], [-2.014, 8.518, -8.034], [-1.976, 2.866, -8.015], [0.018, 4.28, -8.044], [-8.032, 4.262, -8.031], [-4.009, 4.244, -8.023], [-8.05, 9.903, -8.014], [-8.028, 5.676, -6.021], [-6.021, 7.095, -6.021], [-4.014, 5.676, -6.021], [-2.007, 7.095, -6.021], [-12.041, 5.676, -6.021], [-10.034, 7.095, -6.021], [0.0, 5.676, -6.021], [-2.007, 1.419, -6.021], [-6.021, 8.514, -4.014], [-8.028, 4.257, -4.014], [-6.021, 2.838, -4.014], [-4.014, 4.257, -4.014], [-10.034, 8.514, -4.014], [-8.028, 9.934, -4.014], [-2.007, 2.838, -4.014], [0.0, 4.257, -4.014], [-8.028, 5.676, -2.007], [-6.021, 7.095, -2.007], [-4.014, 5.676, -2.007], [-2.007, 7.095, -2.007], [0.0, 0.0, -2.007], [-10.034, 7.095, -2.007], [0.0, 5.676, -2.007], [-2.007, 1.419, -2.007], [-6.021, 8.514, 0.0], [-8.028, 4.257, 0.0], [-6.021, 2.838, 0.0], [-4.014, 4.257, 0.0], [-10.034, 8.514, 0.0], [-8.028, 9.934, 0.0], [-2.007, 2.838, 0.0], [0.0, 4.257, 0.0], [-8.028, 5.676, 2.007], [-6.021, 7.095, 2.007], [-4.014, 5.676, 2.007], [-2.007, 7.095, 2.007], [-12.041, 5.676, 2.007], [-10.034, 7.095, 2.007], [0.0, 5.676, 2.007], [-2.007, 1.419, 2.007], [-6.021, 8.514, 4.014], [-8.028, 4.257, 4.014], [-6.021, 2.838, 4.014], [-4.014, 4.257, 4.014], [2.007, 2.838, 4.014], [-8.028, 9.934, 4.014], [-2.007, 2.838, 4.014], [0.0, 4.257, 4.014], [-8.028, 5.676, 6.021], [-6.021, 7.095, 6.021], [-4.014, 5.676, 6.021], [-2.007, 7.095, 6.021], [-12.041, 5.676, 6.021], [-10.034, 7.095, 6.021], [0.0, 5.676, 6.021], [-2.007, 1.419, 6.021], [-4.039, 4.232, 8.016], [-8.024, 9.925, 8.027], [-0.007, 4.265, 8.032], [-8.014, 4.283, 8.048], [-5.992, 8.542, 8.02], [-10.043, 8.522, 8.034], [-2.011, 2.844, 8.032], [-2.031, 8.495, 8.041], [-4.011, 5.618, 10.024], [-8.04, 11.38, 10.004], [-8.037, 5.732, 10.048], [-0.009, 5.69, 10.04], [-6.023, 7.135, 10.054], [-2.022, 1.426, 10.031], [-10.054, 7.112, 10.041], [-2.047, 7.059, 10.031], [-4.086, 4.094, 12.058], [-8.137, 10.063, 12.06], [0.018, 4.324, 12.072], [-8.057, 4.437, 12.118], [-6.084, 8.633, 12.124], [-10.059, 8.434, 12.115], [-2.193, 8.324, 12.139], [-1.912, 2.708, 12.123], [-5.096, 6.342, 12.257], [-7.499, 6.047, 14.009], [-8.054, 11.442, 14.054], [-2.987, 6.555, 14.047], [-0.24, 2.659, 14.061], [-7.816, 8.667, 14.095], [-0.548, 5.458, 14.111], [-5.642, 10.29, 14.141], [1.833, 4.309, 14.122], [1.622, 6.951, 14.143], [-0.849, 7.97, 14.188], [-2.705, 3.874, 14.185], [-5.068, 4.951, 14.228], [-9.929, 7.212, 14.2], [-3.245, 9.072, 14.257], [-5.46, 7.596, 14.271], [-8.674, 10.022, 16.102], [-1.448, 6.574, 16.13], [-0.855, 1.32, 16.097], [-8.353, 7.323, 16.107], [-1.156, 3.968, 16.119], [0.987, 5.515, 16.121], [-10.55, 5.835, 16.135], [-8.146, 4.706, 16.147], [1.236, 2.865, 16.118], [-6.296, 8.913, 16.148], [-6.014, 6.153, 16.175], [-3.55, 5.108, 16.168], [-3.335, 2.455, 16.164], [-5.725, 3.573, 16.2], [-3.884, 7.702, 16.197], [-9.263, 8.598, 18.093], [2.51, 5.616, 18.114], [-6.855, 7.469, 18.133], [-7.157, 10.136, 18.139], [0.643, 1.443, 18.112], [-4.472, 6.305, 18.173], [-4.752, 8.972, 18.142], [-9.007, 5.976, 18.128], [-2.049, 5.181, 18.156], [-2.311, 7.81, 18.156], [-6.634, 4.791, 18.178], [0.37, 4.088, 18.116], [0.085, 6.705, 18.141], [-4.196, 3.678, 18.164], [-1.772, 2.545, 18.116], [-7.744, 8.722, 20.112], [-8.006, 11.393, 20.108], [-5.336, 7.57, 20.149], [-5.604, 10.232, 20.116], [-9.883, 7.227, 20.123], [-2.933, 6.416, 20.17], [-3.212, 9.055, 20.137], [-7.478, 6.073, 20.136], [-0.528, 5.292, 20.132], [-0.787, 7.942, 20.162], [-5.089, 4.899, 20.157], [1.901, 4.187, 20.096], [1.613, 6.826, 20.136], [-2.668, 3.774, 20.141], [-0.251, 2.678, 20.115], [-6.214, 8.83, 22.118], [-10.491, 5.811, 22.095], [-3.807, 7.666, 22.149], [-8.073, 4.65, 22.114], [-8.342, 7.319, 22.107], [-1.389, 6.534, 22.149], [-5.707, 3.5, 22.148], [-5.942, 6.183, 22.142], [0.983, 5.402, 22.118], [-3.272, 2.374, 22.164], [-3.565, 4.999, 22.158], [-8.613, 9.986, 22.09], [-0.86, 1.265, 22.105], [-1.163, 3.897, 22.133], [1.278, 2.804, 22.113]]}}, {"contact_face": "(100)", "contact_strains_percent": [0.4, -5.4], "area_angstrom2": 91.1, "formula": "Al52As52Cu106", "electron_barrier_eV": 0.83, "hole_barrier_eV": 1.16, "interface_energy_J_per_m2": 1.28, "rough_electron_barriers_at_the_semiconductors_upper_and_lower_faces_from_the_field_in_its_middle_eV": [0.76, 0.9], "k_mesh": [6, 2, 1], "largest_force_eV_per_angstrom": 0.028, "relaxation_settled": true, "thickest_mixed_layer_angstrom": 0.0, "contact_atoms": 106, "contact_atoms_over_3.6_angstrom_from_the_semiconductors": 75, "structure_from_the_learned_potential": {"lattice_angstrom": [[0.0, 5.676, 0.0], [-16.055, 0.0, 0.0], [0.688, 1.764, 39.346]], "species": ["Cu", "Cu", "Cu", "Cu", "Cu", "Cu", "Cu", "Cu", "Cu", "Cu", "Cu", "Cu", "Cu", "Cu", "Cu", "Cu", "Cu", "Cu", "Cu", "Cu", "Cu", "Cu", "Cu", "Cu", "Cu", "Cu", "Cu", "Cu", "Cu", "Cu", "Al", "Al", "As", "Al", "As", "As", "Al", "As", "As", "Al", "As", "As", "As", "Al", "Al", "Al", "Al", "Al", "Al", "Al", "As", "As", "As", "As", "Al", "As", "Al", "As", "Al", "As", "Al", "As", "Al", "As", "Al", "As", "Al", "As", "Al", "As", "Al", "As", "Al", "As", "Al", "As", "Al", "As", "Al", "As", "Al", "As", "Al", "As", "Al", "As", "Al", "As", "Al", "As", "Al", "As", "Al", "As", "Al", "As", "Al", "As", "Al", "As", "Al", "As", "Al", "As", "Al", "As", "Al", "As", "Al", "As", "As", "As", "As", "As", "Al", "Al", "Al", "Al", "Al", "Al", "Al", "As", "As", "Al", "As", "As", "As", "Al", "As", "As", "Al", "Al", "Al", "As", "Cu", "Cu", "Cu", "Cu", "Cu", "Cu", "Cu", "Cu", "Cu", "Cu", "Cu", "Cu", "Cu", "Cu", "Cu", "Cu", "Cu", "Cu", "Cu", "Cu", "Cu", "Cu", "Cu", "Cu", "Cu", "Cu", "Cu", "Cu", "Cu", "Cu", "Cu", "Cu", "Cu", "Cu", "Cu", "Cu", "Cu", "Cu", "Cu", "Cu", "Cu", "Cu", "Cu", "Cu", "Cu", "Cu", "Cu", "Cu", "Cu", "Cu", "Cu", "Cu", "Cu", "Cu", "Cu", "Cu", "Cu", "Cu", "Cu", "Cu", "Cu", "Cu", "Cu", "Cu", "Cu", "Cu", "Cu", "Cu", "Cu", "Cu", "Cu", "Cu", "Cu", "Cu", "Cu", "Cu"], "cartesian_positions_angstrom": [[-3.756, 2.258, -16.014], [-12.43, 3.524, -16.026], [-1.589, 3.421, -16.012], [-10.263, 4.668, -15.982], [-11.326, 1.237, -15.965], [-2.696, 5.676, -15.979], [-13.474, 5.781, -15.971], [-0.546, 1.146, -15.971], [-4.868, 4.575, -15.945], [-7.003, 3.478, -15.919], [-9.162, 2.378, -15.93], [-14.558, 2.355, -15.965], [-15.54, 4.596, -15.965], [-8.093, 5.772, -15.907], [-5.91, 1.136, -15.874], [-2.186, 1.678, -14.213], [-10.902, 2.953, -14.2], [-5.273, 2.798, -14.18], [-3.142, 3.93, -14.224], [-13.014, 1.785, -14.185], [-8.756, 4.095, -14.154], [-11.804, 5.318, -14.121], [-1.087, 5.168, -14.131], [-13.921, 4.117, -14.086], [-9.666, 0.834, -14.041], [-7.462, 1.837, -14.027], [-0.055, 2.833, -14.032], [-6.566, 5.134, -13.97], [-4.314, 0.463, -13.969], [-15.059, 0.635, -13.878], [-14.198, 2.558, -12.135], [-1.958, 2.998, -12.151], [-12.062, 4.03, -12.124], [-9.819, 2.692, -12.083], [-15.919, 4.48, -12.112], [-4.144, 4.383, -12.101], [-6.136, 2.792, -11.951], [-7.986, 4.386, -11.918], [-1.995, 1.502, -10.138], [-12.033, 5.592, -10.142], [-10.051, 1.38, -10.035], [-14.031, 1.37, -10.018], [-6.01, 1.422, -9.954], [-3.991, 5.742, -10.045], [-0.015, 5.722, -9.985], [-8.028, 5.725, -9.901], [-2.012, 2.828, -8.039], [-10.062, 2.824, -8.026], [-14.032, 2.839, -8.027], [-5.995, 2.872, -7.988], [-12.04, 4.269, -8.06], [-3.986, 4.285, -8.054], [-0.009, 4.241, -8.038], [-8.038, 4.222, -7.993], [-12.041, 0.0, -6.021], [-14.048, 1.419, -6.021], [-8.028, 0.0, -6.021], [-10.034, 1.419, -6.021], [-4.014, 0.0, -6.021], [-6.021, 1.419, -6.021], [0.0, 0.0, -6.021], [-2.007, 1.419, -6.021], [-10.034, 2.838, -4.014], [-12.041, 4.257, -4.014], [-6.021, 2.838, -4.014], [-8.028, 4.257, -4.014], [-2.007, 2.838, -4.014], [-4.014, 4.257, -4.014], [-14.048, 2.838, -4.014], [0.0, 4.257, -4.014], [-8.028, 0.0, -2.007], [-10.034, 1.419, -2.007], [-4.014, 0.0, -2.007], [-6.021, 1.419, -2.007], [0.0, 0.0, -2.007], [-2.007, 1.419, -2.007], [-12.041, 0.0, -2.007], [-14.048, 1.419, -2.007], [-6.021, 2.838, 0.0], [-8.028, 4.257, 0.0], [-2.007, 2.838, 0.0], [-4.014, 4.257, 0.0], [-14.048, 2.838, 0.0], [0.0, 4.257, 0.0], [-10.034, 2.838, 0.0], [-12.041, 4.257, 0.0], [-4.014, 0.0, 2.007], [-6.021, 1.419, 2.007], [0.0, 0.0, 2.007], [-2.007, 1.419, 2.007], [-12.041, 0.0, 2.007], [-14.048, 1.419, 2.007], [-8.028, 0.0, 2.007], [-10.034, 1.419, 2.007], [-2.007, 2.838, 4.014], [-4.014, 4.257, 4.014], [-14.048, 2.838, 4.014], [0.0, 4.257, 4.014], [-10.034, 2.838, 4.014], [-12.041, 4.257, 4.014], [-6.021, 2.838, 4.014], [-8.028, 4.257, 4.014], [0.0, 0.0, 6.021], [-2.007, 1.419, 6.021], [-12.041, 0.0, 6.021], [-14.048, 1.419, 6.021], [-8.028, 0.0, 6.021], [-10.034, 1.419, 6.021], [-4.014, 0.0, 6.021], [-6.021, 1.419, 6.021], [-12.03, 4.227, 8.012], [-0.003, 4.254, 8.015], [-4.049, 4.226, 8.013], [-8.013, 4.286, 8.083], [-2.026, 2.862, 7.992], [-14.066, 2.855, 7.997], [-9.994, 2.848, 8.02], [-6.046, 2.798, 8.061], [-12.006, 5.75, 9.908], [-0.036, 5.693, 9.984], [-4.012, 5.63, 10.002], [-2.032, 1.382, 9.943], [-14.031, 1.426, 10.028], [-8.031, 5.671, 10.142], [-10.02, 1.462, 10.061], [-6.005, 1.393, 10.134], [-0.063, 4.175, 11.936], [-13.96, 3.003, 11.993], [-12.024, 4.584, 12.042], [-3.803, 4.274, 12.062], [-2.006, 2.418, 12.13], [-10.224, 2.776, 12.147], [-5.845, 2.797, 12.164], [-8.085, 4.23, 12.197], [-14.929, 0.695, 12.35], [-2.729, 0.233, 13.932], [-13.109, 5.75, 14.04], [-3.698, 2.496, 14.045], [-10.076, 4.603, 14.072], [-7.939, 5.791, 14.102], [-10.984, 1.217, 14.065], [-12.224, 3.322, 14.102], [-0.574, 1.292, 14.091], [-15.351, 4.716, 14.162], [-4.813, 4.769, 14.184], [-1.472, 3.665, 14.159], [-8.942, 2.367, 14.2], [-5.828, 1.335, 14.2], [-6.868, 3.543, 14.26], [-14.387, 2.226, 14.232], [-2.105, 1.881, 15.914], [-13.777, 4.044, 15.948], [-11.622, 5.178, 15.961], [-3.132, 4.159, 15.97], [-1.023, 5.297, 15.958], [-4.205, 0.735, 15.988], [-12.69, 1.738, 15.968], [-9.508, 0.661, 16.001], [-10.594, 2.929, 15.991], [-6.346, 5.262, 16.034], [-14.874, 0.625, 15.983], [-5.251, 3.003, 16.027], [-15.971, 2.971, 15.986], [-7.402, 1.82, 16.045], [-8.49, 4.102, 16.053], [-0.458, 1.27, 17.786], [-15.428, 4.651, 17.798], [-14.338, 2.362, 17.784], [-2.596, 5.826, 17.831], [-1.531, 3.546, 17.816], [-5.788, 1.272, 17.878], [-4.72, 4.683, 17.864], [-3.655, 2.411, 17.846], [-7.931, 5.803, 17.89], [-6.864, 3.534, 17.878], [-11.118, 1.234, 17.844], [-10.069, 4.658, 17.879], [-9.007, 2.391, 17.879], [-13.253, 5.76, 17.805], [-12.193, 3.497, 17.82], [-0.972, 5.223, 19.653], [-15.95, 2.946, 19.631], [-14.889, 0.681, 19.625], [-3.113, 4.092, 19.695], [-2.038, 1.816, 19.677], [-6.321, 5.233, 19.726], [-5.254, 2.966, 19.717], [-4.182, 0.688, 19.714], [-8.461, 4.102, 19.728], [-7.394, 1.833, 19.726], [-11.68, 5.232, 19.685], [-10.611, 2.968, 19.704], [-9.536, 0.698, 19.724], [-13.816, 4.084, 19.633], [-12.751, 1.822, 19.652], [-1.472, 3.486, 21.502], [-0.406, 1.23, 21.499], [-15.409, 4.642, 21.483], [-3.636, 2.365, 21.544], [-2.56, 5.767, 21.531], [-6.849, 3.531, 21.598], [-5.79, 1.262, 21.57], [-4.717, 4.646, 21.567], [-9.002, 2.421, 21.56], [-7.927, 5.813, 21.57], [-12.243, 3.552, 21.516], [-11.169, 1.294, 21.521], [-10.086, 4.685, 21.548], [-14.352, 2.393, 21.494], [-13.309, 5.816, 21.482]]}, "structure_relaxed_in_r2scan": {"lattice_angstrom": [[0.0, 5.676, 0.0], [-16.055, 0.0, 0.0], [0.699, 1.745, 39.393]], "species": ["Cu", "Cu", "Cu", "Cu", "Cu", "Cu", "Cu", "Cu", "Cu", "Cu", "Cu", "Cu", "Cu", "Cu", "Cu", "Cu", "Cu", "Cu", "Cu", "Cu", "Cu", "Cu", "Cu", "Cu", "Cu", "Cu", "Cu", "Cu", "Cu", "Cu", "Al", "Al", "As", "Al", "As", "As", "Al", "As", "As", "Al", "As", "As", "As", "Al", "Al", "Al", "Al", "Al", "Al", "Al", "As", "As", "As", "As", "Al", "As", "Al", "As", "Al", "As", "Al", "As", "Al", "As", "Al", "As", "Al", "As", "Al", "As", "Al", "As", "Al", "As", "Al", "As", "Al", "As", "Al", "As", "Al", "As", "Al", "As", "Al", "As", "Al", "As", "Al", "As", "Al", "As", "Al", "As", "Al", "As", "Al", "As", "Al", "As", "Al", "As", "Al", "As", "Al", "As", "Al", "As", "Al", "As", "As", "As", "As", "As", "Al", "Al", "Al", "Al", "Al", "Al", "Al", "As", "As", "Al", "As", "As", "As", "Al", "As", "As", "Al", "Al", "Al", "As", "Cu", "Cu", "Cu", "Cu", "Cu", "Cu", "Cu", "Cu", "Cu", "Cu", "Cu", "Cu", "Cu", "Cu", "Cu", "Cu", "Cu", "Cu", "Cu", "Cu", "Cu", "Cu", "Cu", "Cu", "Cu", "Cu", "Cu", "Cu", "Cu", "Cu", "Cu", "Cu", "Cu", "Cu", "Cu", "Cu", "Cu", "Cu", "Cu", "Cu", "Cu", "Cu", "Cu", "Cu", "Cu", "Cu", "Cu", "Cu", "Cu", "Cu", "Cu", "Cu", "Cu", "Cu", "Cu", "Cu", "Cu", "Cu", "Cu", "Cu", "Cu", "Cu", "Cu", "Cu", "Cu", "Cu", "Cu", "Cu", "Cu", "Cu", "Cu", "Cu", "Cu", "Cu", "Cu", "Cu"], "cartesian_positions_angstrom": [[-3.767, 2.254, -16.018], [-12.445, 3.536, -16.022], [-1.6, 3.425, -16.012], [-10.274, 4.689, -15.982], [-11.353, 1.255, -15.974], [-2.704, 5.673, -15.98], [-13.486, 5.786, -15.981], [-0.56, 1.147, -15.984], [-4.876, 4.566, -15.943], [-7.019, 3.499, -15.916], [-9.17, 2.403, -15.93], [-14.572, 2.365, -15.971], [-15.553, 4.604, -15.969], [-8.108, 5.789, -15.914], [-5.93, 1.13, -15.885], [-2.196, 1.67, -14.206], [-10.914, 2.969, -14.204], [-5.29, 2.778, -14.197], [-3.156, 3.937, -14.213], [-13.014, 1.789, -14.182], [-8.779, 4.14, -14.137], [-11.82, 5.327, -14.101], [-1.087, 5.168, -14.108], [-13.939, 4.117, -14.092], [-9.696, 0.851, -14.048], [-7.488, 1.841, -14.011], [-0.068, 2.827, -14.043], [-6.572, 5.137, -13.956], [-4.325, 0.458, -13.971], [-15.056, 0.64, -13.889], [-14.175, 2.568, -12.117], [-1.947, 3.008, -12.144], [-12.046, 4.017, -12.094], [-9.8, 2.66, -12.098], [-15.9, 4.466, -12.097], [-4.134, 4.37, -12.068], [-6.099, 2.761, -11.944], [-7.96, 4.331, -11.902], [-1.986, 1.501, -10.129], [-12.031, 5.585, -10.139], [-10.047, 1.372, -10.029], [-14.028, 1.364, -10.004], [-6.003, 1.401, -9.939], [-3.976, 5.734, -10.034], [-0.01, 5.718, -9.987], [-8.024, 5.708, -9.919], [-2.006, 2.831, -8.046], [-10.058, 2.824, -8.038], [-14.029, 2.842, -8.035], [-5.996, 2.872, -7.999], [-12.038, 4.267, -8.046], [-3.984, 4.281, -8.038], [-0.003, 4.245, -8.026], [-8.036, 4.225, -7.986], [-12.041, 0.0, -6.021], [-14.048, 1.419, -6.021], [-8.028, 0.0, -6.021], [-10.034, 1.419, -6.021], [-4.014, 0.0, -6.021], [-6.021, 1.419, -6.021], [0.0, 0.0, -6.021], [-2.007, 1.419, -6.021], [-10.034, 2.838, -4.014], [-12.041, 4.257, -4.014], [-6.021, 2.838, -4.014], [-8.028, 4.257, -4.014], [-2.007, 2.838, -4.014], [-4.014, 4.257, -4.014], [-14.048, 2.838, -4.014], [0.0, 4.257, -4.014], [-8.028, 0.0, -2.007], [-10.034, 1.419, -2.007], [-4.014, 0.0, -2.007], [-6.021, 1.419, -2.007], [0.0, 0.0, -2.007], [-2.007, 1.419, -2.007], [-12.041, 0.0, -2.007], [-14.048, 1.419, -2.007], [-6.021, 2.838, 0.0], [-8.028, 4.257, 0.0], [-2.007, 2.838, 0.0], [-4.014, 4.257, 0.0], [-14.048, 2.838, 0.0], [0.0, 4.257, 0.0], [-10.034, 2.838, 0.0], [-12.041, 4.257, 0.0], [-4.014, 0.0, 2.007], [-6.021, 1.419, 2.007], [0.0, 0.0, 2.007], [-2.007, 1.419, 2.007], [-12.041, 0.0, 2.007], [-14.048, 1.419, 2.007], [-8.028, 0.0, 2.007], [-10.034, 1.419, 2.007], [-2.007, 2.838, 4.014], [-4.014, 4.257, 4.014], [-14.048, 2.838, 4.014], [0.0, 4.257, 4.014], [-10.034, 2.838, 4.014], [-12.041, 4.257, 4.014], [-6.021, 2.838, 4.014], [-8.028, 4.257, 4.014], [0.0, 0.0, 6.021], [-2.007, 1.419, 6.021], [-12.041, 0.0, 6.021], [-14.048, 1.419, 6.021], [-8.028, 0.0, 6.021], [-10.034, 1.419, 6.021], [-4.014, 0.0, 6.021], [-6.021, 1.419, 6.021], [-12.031, 4.237, 8.004], [0.0, 4.251, 7.997], [-4.045, 4.237, 8.006], [-8.009, 4.294, 8.07], [-2.023, 2.866, 7.999], [-14.061, 2.854, 8.009], [-9.996, 2.857, 8.028], [-6.04, 2.809, 8.065], [-12.003, 5.751, 9.916], [-0.033, 5.677, 9.976], [-4.014, 5.644, 10.002], [-2.027, 1.379, 9.928], [-14.034, 1.426, 10.024], [-8.022, 5.688, 10.132], [-10.015, 1.466, 10.048], [-5.998, 1.414, 10.12], [-0.063, 4.169, 11.917], [-13.954, 3.0, 11.998], [-12.01, 4.548, 12.016], [-3.782, 4.279, 12.03], [-1.989, 2.425, 12.116], [-10.19, 2.787, 12.129], [-5.839, 2.832, 12.152], [-8.067, 4.251, 12.153], [-14.942, 0.699, 12.349], [-2.725, 0.224, 13.921], [-13.123, 5.756, 14.015], [-3.714, 2.48, 14.043], [-10.083, 4.595, 14.057], [-7.95, 5.78, 14.091], [-10.998, 1.212, 14.064], [-12.232, 3.327, 14.105], [-0.572, 1.283, 14.067], [-15.365, 4.704, 14.151], [-4.818, 4.775, 14.148], [-1.491, 3.647, 14.166], [-8.953, 2.346, 14.209], [-5.845, 1.329, 14.172], [-6.882, 3.54, 14.245], [-14.385, 2.224, 14.225], [-2.11, 1.867, 15.913], [-13.786, 4.044, 15.943], [-11.627, 5.175, 15.952], [-3.141, 4.16, 15.964], [-1.027, 5.278, 15.955], [-4.219, 0.731, 15.976], [-12.694, 1.734, 15.97], [-9.516, 0.645, 15.998], [-10.598, 2.929, 15.993], [-6.349, 5.256, 16.023], [-14.883, 0.625, 15.968], [-5.25, 3.001, 16.018], [-15.978, 2.966, 15.988], [-7.411, 1.821, 16.043], [-8.494, 4.091, 16.043], [-0.458, 1.267, 17.788], [-15.433, 4.647, 17.803], [-14.335, 2.357, 17.788], [-2.604, 5.827, 17.836], [-1.535, 3.536, 17.827], [-5.8, 1.27, 17.887], [-4.729, 4.679, 17.871], [-3.663, 2.403, 17.843], [-7.93, 5.803, 17.9], [-6.866, 3.53, 17.881], [-11.123, 1.229, 17.854], [-10.069, 4.656, 17.88], [-9.013, 2.388, 17.886], [-13.259, 5.751, 17.806], [-12.2, 3.494, 17.83], [-0.975, 5.216, 19.658], [-15.952, 2.934, 19.643], [-14.891, 0.675, 19.641], [-3.116, 4.085, 19.704], [-2.041, 1.807, 19.694], [-6.323, 5.229, 19.746], [-5.255, 2.959, 19.739], [-4.187, 0.681, 19.731], [-8.462, 4.098, 19.742], [-7.402, 1.834, 19.756], [-11.682, 5.233, 19.698], [-10.62, 2.97, 19.725], [-9.538, 0.696, 19.742], [-13.824, 4.082, 19.643], [-12.75, 1.813, 19.673], [-1.474, 3.476, 21.526], [-0.412, 1.214, 21.528], [-15.416, 4.636, 21.509], [-3.631, 2.352, 21.575], [-2.56, 5.749, 21.558], [-6.855, 3.528, 21.631], [-5.79, 1.255, 21.597], [-4.714, 4.636, 21.595], [-9.015, 2.425, 21.592], [-7.933, 5.807, 21.598], [-12.251, 3.556, 21.54], [-11.167, 1.288, 21.549], [-10.09, 4.682, 21.582], [-14.353, 2.387, 21.519], [-13.307, 5.808, 21.513]]}}], "run_times": ["structure search with the learned potential PET-MAD, 8 runs (148 to 216 atoms): 596 to 1,445 s each on 16 vCPUs (AMD EPYC, Intel Xeon).", "r²SCAN relaxation in our DFT code (216 atoms): 205 s on 60 vCPUs (AMD EPYC).", "r²SCAN single point in our DFT code (216 atoms): 864 s on 60 vCPUs (AMD EPYC).", "r²SCAN relaxation in our DFT code, 3 runs (153 to 211 atoms): 171 to 568 s each on 16 vCPUs (AMD EPYC).", "r²SCAN single point in our DFT code (153 atoms): 222 s on 16 vCPUs (AMD EPYC).", "r²SCAN single point in our DFT code, 2 runs (210 to 211 atoms): 348 to 359 s each on 60 vCPUs (AMD EPYC)."]}